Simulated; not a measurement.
{"fragment": "AlH(N(CH3)2)", "formula": "AlC2H7N", "face": "RuAl(110)", "about": "Part of a network of reactions for the thermal atomic layer deposition of RuAl on itself. The slab was cut from the crystal at rev-vdW-DF2's lattice (a = 2.993 Å), and is 6.3 Å thick, with its lowest 50% of atoms held and Al and Ru outermost. In rev-vdW-DF2 its surface energy is 42% above that of the lowest face that was tried, (100), at chemical potentials midway between those of the film's equilibria with its two neighbouring solids. In rev-vdW-DF2's tests of this slab with Cl, CO and an adatom, a finer k-mesh than the energies' moved an energy of adsorption by up to 0.007 eV (0.4%), a wider cell (where the site was the same) by 0.01 eV (0.6%), and more held layers by 0.05 eV (2.7%), where the percentages are of those energies' mean size. The clean slab has no moment in rev-vdW-DF2, but r²SCAN+rVV10 has a magnetic state that is 1 meV an atom lower, which isn't used.", "method": "Plane-wave PAW DFT. rev-vdW-DF2 made the structures and vibrations, from starts that learned potentials proposed, and r²SCAN+rVV10, optB88-vdW and RPBE are single points on those structures. optB88-vdW is close kin to rev-vdW-DF2, so their agreement shows little, and RPBE has no dispersion, so it binds large fragments too weakly. A star marks what is adsorbed. Each fragment is alone in its cell on a clean face, where a film that grows is crowded and rough. Energies are electronic, with no zero-point energy unless they say so. The slab is Al32Ru32, with its lowest 32 atoms held, in a cell of 1.01 nm² by 25 Å, with a dipole correction. Its k-mesh is 2×2 shifted for structures and 3×3 for energies, which are extrapolated from a Gaussian smearing of 0.2 eV. Each energy had a search for lower electronic states. rev-vdW-DF2's also tested for a magnet, and the other methods have spin only where it found one. Free molecules and solids were relaxed in rev-vdW-DF2 too, in cells and meshes of their own, and each method has one cutoff for them and the slab. Atoms count as bonded within 1.22 times the sum of their covalent radii plus 0.1 Å, and hollows of different stacking aren't told apart. Wavenumbers are with the slab held still, so by the reduced mass the stretch of a bond to one of its atoms is too low, by up to about half where that atom is much the lighter.", "search": "The learned potential PET-MAD relaxed 112 starts, which were made by docking it at random sites. It then tried 64 changes to the lowest. Another learned potential relaxed 144 more starts. DFT relaxed 3 of the proposed structures.", "known_errors": ["Against 9 binding energies of H, O and small molecules on Ru, Rh and Ir, derived from measurements, the mean absolute error was 0.33 eV (29% of the mean size) in rev-vdW-DF2, 0.49 (43%) in r²SCAN+rVV10, 0.33 (29%) in optB88-vdW and 0.29 (25%) in RPBE. In rev-vdW-DF2, all of them were too strong. RPBE's error is mostly that of NH₃ and two alkanes, which it binds too weakly or not at all. In rev-vdW-DF2, 7 differences between them of over 0.2 eV (0.61 on average) were 25% off, and 100% had the right sign. So rev-vdW-DF2 missed our pass mark (0.2 eV and 25%, with differences under 50% off and 85% right in sign). Trends between faces are barely tested. No measured case had a halogen, a precursor or a large ligand, or was on Mo or a compound.", "In all 26 whole reactions that were checked against tabulated enthalpies (of metal halides, carbonyls and RuO₄), all four methods put the way from the gaseous precursor to the film too far uphill, by a mean 1.6 to 1.9 eV a molecule (47% to 57% of the mean size). Their spread doesn't show this error, and how it's shared among the steps is unknown.", "A random 75 early fragments were searched again, about three times as hard and from another seed. In rev-vdW-DF2 that found a state over 0.1 eV lower (3% of a mean formation energy) in 6 of them, by at most 0.8 eV. The larger ones among them had had about 50 to 65 starts on PET-MAD, where later ones have 112."], "first_starts_that_became_something_else_on_PET-MAD": {"Al(N(CH3)2)* + H*": 19}, "formation_energy_eV": {"reaction": "Al(solid) + 2 CH4(g) + NH3(g) → AlH(N(CH3)2)* + 2 H2(g)", "rev-vdW-DF2": -0.74, "r²SCAN+rVV10": -0.74, "optB88-vdW": -0.85, "RPBE": 0.21, "range": "1.06 eV, 167% of their mean size (0.11 eV without RPBE)", "signs": "differ, but only by RPBE's"}, "in_rev-vdW-DF2": {"bonded": "Al to 2 Al and 2 Ru; H to 1 Ru", "bonds_to_the_slab_Å": {"Al1–Ru(s)": [2.43, 2.48], "Al1–Al(s)": [2.86, 2.87], "H11–Ru(s)": [1.68]}, "own_bonds_Å": {"Al1–N6": 1.78, "C2–N6": 1.45, "N6–C7": 1.45, "Al1–H11": 1.97}, "bader_charge_e": 0.79, "bader_charges_e": {"Al1": 1.9, "C2": 0.36, "N6": -1.42, "C7": 0.35}, "work_function_eV": {"clean": 4.91, "with_it": 4.56}, "d_band_centre_of_the_bonded_atoms_when_clean_eV": -0.83, "largest_move_of_a_slab_atom_Å": 0.14, "wavenumbers_cm-1": "14 42 55 133 157 178 196 236 276 276 287 381 639 667 977 1055 1075 1121 1158 1260 1396 1420 1420 1429 1448 1468 1737 2866 2872 2895 2906 2976 2988", "poses_and_their_eV_above_it_on_the_structures_mesh": [["Al to 2 Al and 2 Ru; H to 1 Ru", 0.0], ["Al to 2 Al and 2 Ru; H to 1 Ru", 0.18]], "structure_Å": "Al1 0.00 0.00 1.93; C2 0.45 0.76 4.66; H3 1.16 0.24 5.34; H4 -0.32 1.23 5.30; H5 1.00 1.56 4.15; N6 -0.14 -0.16 3.70; C7 -0.88 -1.24 4.33; H8 -1.71 -0.85 4.95; H9 -1.30 -1.91 3.57; H10 -0.23 -1.84 4.99; H11 1.13 1.59 1.73; Al(s) 1.72 -1.21 -0.03; Al(s) -1.70 1.21 -0.03; Ru(s) 0.92 1.30 0.09; Ru(s) -0.90 -1.28 0.01"}, "run_times": ["a search for a fragment's poses with the learned potential PET-MAD (75 atoms): 487 s on 16 vCPUs (AMD EPYC).", "relaxations with a learned potential, and not DFT (75 atoms): 58 s on one shared H100.", "rev-vdW-DF2 relaxation of a slab, 4 runs (64 to 75 atoms): 22 to 646 s each on 16 vCPUs (AMD EPYC, Intel Xeon).", "rev-vdW-DF2 single point on a slab, with a search for lower electronic states, 3 runs (64 to 75 atoms): 15 to 615 s each on 16 vCPUs (AMD EPYC, Intel Xeon).", "r²SCAN+rVV10 single point on a slab, with a search for lower electronic states, 2 runs (64 to 75 atoms): 191 to 202 s each on 16 vCPUs (Intel Xeon).", "optB88-vdW single point on a slab, with a search for lower electronic states, 2 runs (64 to 75 atoms): 29 to 94 s each on 16 vCPUs (AMD EPYC, Intel Xeon).", "RPBE single point on a slab, with a search for lower electronic states, 2 runs (64 to 75 atoms): 24 to 37 s each on 16 vCPUs (AMD EPYC, Intel Xeon).", "rev-vdW-DF2 force constants of an adsorbate by finite differences in the DFT code, 2 runs (75 atoms): 391 to 399 s each on 16 vCPUs (AMD EPYC, Intel Xeon)."]}